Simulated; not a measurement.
{"material": "amorphous SiO₂/largely crystalline HfO₂ with an oxide layer of 75% Ca and 25% In", "family": "dipole layers between amorphous silica and largely crystalline hafnia", "design": {"dopant": "In", "codopant": "Ca", "share": 75}, "added_cations_1e14_per_cm2": {"Ca": 5.44, "In": 1.81}, "method": "Learned potentials made this structure. NEP89 quenched the two films, and PET-MAD relaxed them, and then, with every mass set to 25 u, melted the middle of the stack at 5000 K, held it at 3200 K for 4.5 ps, cooled it to 1400 K in 9 ps and then to 100 K, and relaxed it. r²SCAN at 500 eV (PAW, Γ point, dipole correction) then relaxed it for up to 12 steps, towards 0.12 eV/Å. Atoms tagged 0 stayed where the potentials put them, and those tagged 2 moved as one body. The undoped stacks' and crystalline oxides' values were calculated beforehand in the DFT code, with the same PAW files. A threshold shift is the vacuum step of a blank, which is the same stack with a layer of HfO₂, less this stack's.", "check_against_measurements": "This method missed its check: for six elements, differences between mean shifts were 0.32 V off, where 0.25 was allowed and predicting no change gives 0.44. That supports a large change's direction, and not its size. The other quantities are unchecked. No measured shift was compared for Ca. No measured shift was compared for In.", "limits": "There is no silicon channel, gate metal or fixed charge, and the layer was put at the interface by hand. The potentials have no explicit long-range electrostatics. PET-MAD's energies favour large dipoles more than r²SCAN's do, so it probably exaggerates differences between layers. The slab's free faces can set its gap. The melt's height is fixed by an assumed volume for each oxide, which the added thickness mostly repeats.", "note": "This is one small glass. Its step scatters from glass to glass by 0.6 to 1.2 V, depending on the layer, so only the mean of many is a prediction. A state's shares are as the DFT code divides it among the atoms, and another division would give other shares.", "zero_of_the_shifts": "The blank only adds HfO₂ to HfO₂, which should shift nothing, yet its vacuum step lies 0.26 ± 0.05 V from that of the stack with no layer, for an unknown cause. So the zero of these shifts is unsure by about that much, and those from the blank were mostly more negative than the measured ones.", "threshold_shift_of_all_cells_V": {"mean": -0.703, "standard_error": 0.071, "cells": 127, "mean_from_the_stack_with_no_layer": -0.442}, "r2SCAN": {"vacuum_step_hafnia_less_silica_eV": -0.021, "slab_gap_eV": 3.897, "highest_filled_state_shares": {"Si": 0.0, "O": 0.95, "Hf": 0.05, "Ca": 0.0, "In": 0.0}, "lowest_empty_state_shares": {"Si": 0.09, "O": 0.62, "Hf": 0.03, "Ca": 0.08, "In": 0.17}, "threshold_shift_V": -1.352, "largest_force_left_eV_per_angstrom": 0.104, "dopants": {"Ca": {"effective_coordination_number": 4.5, "oxygen_bond_angstrom": 2.326, "share_of_its_oxygens_on_Si": 0.8, "share_of_its_oxygens_on_Hf": 0.44}, "In": {"effective_coordination_number": 4.95, "oxygen_bond_angstrom": 2.136, "share_of_its_oxygens_on_Si": 0.91, "share_of_its_oxygens_on_Hf": 0.09}}, "Si_O_Si_bridges": 39, "oxygens_on_one_Si": 18, "O_O_bonds": 0}, "structure_from_the_learned_potentials": {"cell_angstrom": [10.5, 10.5, 29.0], "elements": "Si Si Si O Si O Si O O O O Si Si Si Si O O Si O Si Si O O Si O Si O O Si O O Si O Si O Si Si O Si Si Si O O O O O O O O Si O O O O Si O O O O O O O O O O O O O O O O O O Hf Hf O O O O O O O O O Hf O O O O O O O O Hf O O O Hf O Hf O O Hf O Hf Hf Hf O O O Hf O O Hf Hf O O Hf O O Hf Hf O O O Hf Hf O O Hf Hf O Hf O O O O Hf Hf O O Hf O O O Ca O O O O Ca Ca In O Ca In O Ca O O Ca", "tags": "10111100011101110101110110100110100001000111000001010100100100000101011121111211211122212221211122121122112222222211222211212111121121211212122111111111111111111", "positions_angstrom": [[3.339, 6.36, 13.446], [4.583, 10.281, 6.298], [4.427, 6.22, 10.666], [8.97, 1.447, 14.523], [8.566, 6.745, 12.154], [8.594, 4.174, 10.18], [7.96, 3.932, 8.684], [3.571, 0.845, 5.54], [2.392, 4.998, 7.802], [6.503, 3.116, 11.004], [5.706, 6.817, 9.858], [8.03, 4.813, 16.125], [2.43, 1.911, 6.057], [6.032, 10.054, 15.199], [4.915, 3.092, 10.655], [4.253, 2.382, 11.92], [4.439, 0.126, 7.901], [9.255, 2.935, 13.976], [9.932, 1.533, 7.557], [7.73, 3.967, 11.554], [9.948, 10.42, 10.707], [4.389, 6.787, 12.205], [4.771, 2.489, 9.079], [1.85, 1.576, 10.999], [4.473, 4.636, 10.618], [3.667, 1.329, 8.703], [3.058, 6.618, 9.924], [2.744, 3.464, 5.629], [8.448, 7.494, 6.855], [7.911, 7.937, 12.992], [8.126, 3.849, 14.774], [3.612, 7.319, 6.586], [2.218, 5.305, 12.971], [7.721, 10.218, 6.117], [0.664, 5.128, 5.937], [2.115, 6.365, 8.634], [6.062, 6.389, 8.324], [0.528, 1.032, 10.304], [2.249, 4.91, 6.178], [8.604, 1.15, 8.41], [9.87, 1.815, 5.953], [3.037, 0.808, 10.103], [0.032, 9.013, 10.084], [8.838, 7.024, 10.559], [9.361, 3.34, 5.616], [0.924, 1.578, 5.488], [7.606, 2.42, 8.226], [9.434, 7.773, 8.133], [8.337, 8.736, 5.815], [9.99, 7.595, 9.59], [4.711, 6.505, 7.464], [1.805, 3.19, 11.022], [7.852, 10.403, 7.73], [9.67, 10.182, 12.233], [9.651, 4.77, 6.359], [9.295, 4.494, 7.932], [0.659, 6.422, 9.421], [6.132, 10.405, 5.772], [3.072, 6.178, 5.529], [7.429, 5.466, 12.172], [4.128, 8.732, 5.999], [7.008, 7.414, 7.549], [8.808, 6.131, 6.025], [6.715, 4.896, 8.314], [2.352, 7.602, 7.595], [9.93, 6.174, 12.728], [8.712, 0.802, 5.374], [2.716, 7.69, 14.109], [2.51, 1.845, 7.684], [8.684, 0.6, 9.922], [7.251, 5.428, 19.291], [8.734, 3.076, 12.416], [8.659, 1.624, 23.553], [3.379, 6.935, 19.435], [8.573, 10.428, 19.485], [2.192, 8.877, 19.424], [7.587, 9.785, 15.638], [8.629, 3.375, 21.599], [1.605, 1.581, 16.676], [7.415, 3.824, 17.265], [0.975, 8.61, 23.626], [4.668, 8.535, 19.887], [4.17, 5.082, 19.912], [1.788, 5.19, 16.402], [4.784, 5.112, 22.083], [8.663, 8.616, 23.562], [8.626, 10.363, 21.607], [1.329, 8.499, 16.483], [5.904, 3.365, 21.786], [3.414, 1.616, 23.565], [8.632, 6.874, 21.597], [5.578, 0.945, 15.895], [0.659, 6.868, 21.797], [3.428, 3.184, 19.485], [4.075, 3.207, 17.506], [9.748, 5.094, 19.864], [3.415, 8.607, 23.553], [7.373, 6.865, 23.179], [3.238, 0.069, 14.777], [10.039, 5.12, 22.084], [3.66, 10.186, 17.414], [4.107, 6.578, 17.501], [7.368, 3.37, 23.179], [3.38, 6.846, 21.605], [8.468, 6.959, 19.559], [3.624, 10.32, 19.446], [10.039, 8.615, 22.096], [3.374, 10.369, 21.608], [3.375, 3.356, 21.599], [3.413, 5.103, 23.559], [10.04, 1.618, 22.091], [0.973, 1.618, 23.621], [0.97, 5.118, 23.617], [7.371, 10.367, 23.187], [3.086, 8.906, 15.768], [7.069, 6.099, 15.914], [0.652, 3.368, 21.8], [2.124, 10.363, 23.196], [6.224, 8.613, 23.611], [0.653, 10.365, 21.813], [0.619, 1.787, 18.378], [3.665, 4.862, 16.35], [6.218, 5.116, 23.608], [9.756, 3.25, 17.978], [8.66, 5.124, 23.55], [0.335, 5.13, 17.988], [8.21, 3.576, 19.25], [2.248, 1.338, 19.441], [7.573, 1.566, 18.861], [2.123, 6.86, 23.19], [0.567, 8.507, 18.321], [1.623, 3.708, 18.799], [4.783, 1.617, 22.089], [9.844, 8.644, 20.054], [6.221, 1.623, 23.612], [9.864, 1.56, 20.054], [7.489, 8.681, 18.97], [4.791, 8.611, 22.086], [3.503, 1.542, 16.23], [5.899, 10.366, 21.802], [4.679, 1.584, 19.963], [2.123, 3.364, 23.188], [5.905, 6.862, 21.788], [1.544, 6.562, 18.822], [5.22, 8.653, 15.58], [0.367, 4.793, 11.23], [3.411, 3.157, 14.982], [1.988, 1.117, 12.538], [10.076, 10.396, 18.083], [9.699, 7.022, 17.998], [7.681, 1.675, 16.522], [6.212, 6.957, 14.079], [8.303, 10.078, 13.652], [6.105, 10.159, 13.557], [0.49, 5.897, 14.662], [2.311, 3.127, 13.244], [0.26, 3.543, 13.922], [4.081, 0.289, 12.653], [9.592, 5.234, 16.294], [4.325, 5.729, 14.587], [6.177, 7.581, 17.437]]}, "structure_after_r2SCAN": {"cell_angstrom": [10.5, 10.5, 29.0], "elements": "Si Si Si O Si O Si O O O O Si Si Si Si O O Si O Si Si O O Si O Si O O Si O O Si O Si O Si Si O Si Si Si O O O O O O O O Si O O O O Si O O O O O O O O O O O O O O O O O O Hf Hf O O O O O O O O O Hf O O O O O O O O Hf O O O Hf O Hf O O Hf O Hf Hf Hf O O O Hf O O Hf Hf O O Hf O O Hf Hf O O O Hf Hf O O Hf Hf O Hf O O O O Hf Hf O O Hf O O O Ca O O O O Ca Ca In O Ca In O Ca O O Ca", "tags": "10111100011101110101110110100110100001000111000001010100100100000101011121111211211122212221211122121122112222222211222211212111121121211212122111111111111111111", "positions_angstrom": [[3.499, 6.097, 13.497], [4.583, 10.281, 6.298], [4.441, 6.13, 10.679], [9.059, 1.276, 14.477], [8.729, 6.644, 12.206], [8.652, 4.146, 10.16], [7.96, 3.932, 8.684], [3.571, 0.845, 5.54], [2.392, 4.998, 7.802], [6.563, 3.12, 10.958], [5.701, 6.769, 9.866], [8.221, 4.474, 16.187], [2.43, 1.911, 6.057], [6.202, 9.744, 15.248], [4.966, 3.021, 10.67], [4.398, 2.203, 11.908], [4.439, 0.126, 7.901], [9.332, 2.767, 13.929], [9.932, 1.533, 7.557], [7.827, 3.884, 11.546], [9.979, 10.382, 10.682], [4.456, 6.634, 12.232], [4.771, 2.489, 9.079], [1.945, 1.442, 11.042], [4.465, 4.55, 10.64], [3.667, 1.329, 8.703], [3.072, 6.555, 9.931], [2.744, 3.464, 5.629], [8.448, 7.494, 6.855], [8.069, 7.756, 13.14], [8.228, 3.719, 14.704], [3.612, 7.319, 6.586], [2.359, 5.059, 13.028], [7.721, 10.218, 6.117], [0.664, 5.128, 5.937], [2.115, 6.365, 8.634], [6.062, 6.389, 8.324], [0.563, 1.012, 10.385], [2.249, 4.91, 6.178], [8.604, 1.15, 8.41], [9.87, 1.815, 5.953], [3.062, 0.709, 10.059], [0.09, 9.02, 9.99], [8.907, 7.05, 10.624], [9.361, 3.34, 5.616], [0.924, 1.578, 5.488], [7.606, 2.42, 8.226], [9.434, 7.773, 8.133], [8.337, 8.736, 5.815], [10.015, 7.586, 9.589], [4.711, 6.505, 7.464], [1.957, 3.048, 11.089], [7.852, 10.403, 7.73], [9.679, 10.016, 12.171], [9.651, 4.77, 6.359], [9.295, 4.494, 7.932], [0.667, 6.406, 9.411], [6.132, 10.405, 5.772], [3.072, 6.178, 5.529], [7.583, 5.372, 12.211], [4.128, 8.732, 5.999], [7.008, 7.414, 7.549], [8.808, 6.131, 6.025], [6.715, 4.896, 8.314], [2.352, 7.602, 7.595], [10.109, 6.052, 12.725], [8.712, 0.802, 5.374], [2.846, 7.375, 14.204], [2.51, 1.845, 7.684], [8.726, 0.604, 9.913], [7.488, 4.947, 19.374], [8.816, 2.935, 12.362], [8.893, 1.15, 23.598], [3.593, 6.483, 19.493], [8.824, 9.971, 19.539], [2.438, 8.415, 19.438], [7.774, 9.499, 15.651], [8.862, 2.901, 21.644], [1.825, 1.165, 16.718], [7.666, 3.405, 17.277], [1.208, 8.136, 23.672], [4.911, 8.074, 19.898], [4.401, 4.627, 19.955], [2.001, 4.809, 16.4], [5.017, 4.638, 22.128], [8.896, 8.143, 23.608], [8.86, 9.89, 21.652], [1.524, 8.079, 16.514], [6.137, 2.892, 21.832], [3.647, 1.143, 23.61], [8.866, 6.4, 21.643], [5.774, 0.61, 16.006], [0.892, 6.395, 21.843], [3.665, 2.744, 19.532], [4.271, 2.862, 17.527], [9.983, 4.624, 19.895], [3.648, 8.134, 23.598], [7.606, 6.392, 23.225], [3.443, -0.253, 14.803], [10.273, 4.647, 22.13], [3.872, 9.814, 17.453], [4.306, 6.177, 17.54], [7.601, 2.896, 23.224], [3.614, 6.372, 21.65], [8.697, 6.487, 19.604], [3.856, 9.877, 19.498], [10.273, 8.142, 22.141], [3.607, 9.895, 21.654], [3.608, 2.883, 21.645], [3.646, 4.63, 23.604], [10.273, 1.144, 22.137], [1.206, 1.144, 23.667], [1.203, 4.644, 23.662], [7.604, 9.894, 23.232], [3.272, 8.598, 15.825], [7.264, 5.78, 16.09], [0.885, 2.894, 21.846], [2.358, 9.89, 23.242], [6.457, 8.14, 23.656], [0.886, 9.891, 21.858], [0.859, 1.338, 18.438], [3.876, 4.511, 16.363], [6.452, 4.643, 23.654], [9.984, 2.786, 18.012], [8.893, 4.651, 23.595], [0.562, 4.668, 18.013], [8.459, 3.124, 19.314], [2.486, 0.892, 19.5], [7.829, 1.109, 18.908], [2.356, 6.386, 23.235], [0.796, 8.036, 18.368], [1.853, 3.254, 18.84], [5.016, 1.144, 22.134], [10.088, 8.177, 20.093], [6.454, 1.149, 23.657], [10.114, 1.087, 20.101], [7.742, 8.227, 19.036], [5.024, 8.138, 22.132], [3.717, 1.21, 16.278], [6.132, 9.893, 21.848], [4.916, 1.133, 19.99], [2.357, 2.89, 23.233], [6.138, 6.388, 21.834], [1.765, 6.098, 18.869], [5.415, 8.322, 15.602], [0.536, 4.653, 11.274], [3.615, 2.802, 14.991], [2.133, 0.921, 12.556], [10.312, 9.936, 18.123], [9.931, 6.555, 18.041], [7.944, 1.265, 16.604], [6.46, 6.564, 14.198], [8.423, 9.876, 13.673], [6.24, 9.96, 13.617], [0.66, 5.72, 14.738], [2.41, 2.907, 13.333], [0.351, 3.347, 13.87], [4.255, 0.118, 12.712], [9.806, 4.809, 16.32], [4.514, 5.41, 14.577], [6.319, 7.288, 17.555]]}, "run_times": ["melt and quench of 2 cells with the learned potential PET-MAD, 64 runs (161 atoms): 2,178 to 7,550 s each on 4 vCPUs (AMD EPYC, Intel Xeon).", "r²SCAN relaxation, 127 runs (161 atoms): 115 to 838 s each on 16 vCPUs (AMD EPYC, Intel Xeon).", "HSE06 single point, 4 runs (161 atoms): 594 to 730 s each on 16 vCPUs (AMD EPYC)."]}